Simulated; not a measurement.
{"formula": "Ca2ZnO3", "space_group": "Cmc2_1", "property": "point defect", "of": {"defect": "Cl on O's site", "site": ["O", "8b", 0.1536, 0.1766, 0.5095]}, "method": {"name": "HSE06 supercell at one k-point, with the atoms held where r²SCAN left them after a search in PBEsol, and corrected for its size", "program": "VASP 6.6.1, with our DFT code for the band gap and the permittivities, and pydefect 0.10.1 for the correction"}, "notes": ["Charges from +1 to −1 were calculated, in a supercell of 72 atoms whose images lie 9.7 Å apart. There, at one mean-value k-point, away from Γ, VASP relaxed twelve defect structures with PBEsol, and then, with r²SCAN, the best at each charge that the defect held. A relaxation stops, often at its first step in the second functional, once it is predicted to gain under 4 meV more in the first or 8 meV in the second, and that gain is counted. One that runs out of steps may have up to 50 meV left. The size correction (after Kumagai and Oba) uses a static permittivity of 7.1 to 13.7 by axis. Of two sites it is on the one that is lowest at a charge of +1, by 0.07 eV in PBEsol. Its other charges were started only there, and on another site its levels may differ.", "Only the nearest neighbours are listed, so longer bonds may be left out.", "The remaining notes are on the crystal's structure and ground state.", "The gap in r²SCAN is typically 20 to 30% too narrow, by our tests."], "caution": "Some of these results are doubtful; see the notes after them.", "values": {"host_band_gap_eV": 4.07, "stable_charges": [1, 0], "further_charges_may_be_stable": true, "transition_levels": [{"charges": "+1/0", "above_valence_band_eV": null, "below_conduction_band_eV": null}]}, "structure": {"cell": {"a": 11.246, "b": 6.483, "c": 4.83}, "sites": [["Ca", "8b", 0.1601, 0.1772, 0], ["Zn", "4a", 0, 0.3382, 0.4701], ["O", "4a", 0, 0.3683, 0.051], ["O", "8b", 0.1536, 0.1766, 0.5095]], "relaxed_in": "r²SCAN", "starting_structure": "a calculated one from the Alexandria database"}, "ground_state": {"method": "r²SCAN", "program": "our DFT code", "energy_above_hull_meV_per_atom": 100, "magnetic_order": "none"}, "notes_on_the_results": {"notes": ["VASP then ran HSE06 on two of the defect's structures and on the perfect cell, with the atoms held. Those are the states that were stable in r²SCAN or might become so, and the hybrid hasn't tested any other charge. The valence-band top is the perfect cell's highest level, moved by r²SCAN's step from its k-point to the true top, and the gap of 4.1 eV is HSE06's by our DFT code.", "As the Fermi level rises through the gap, the defect's charge goes from +1 to 0. (+1/0) isn't settled: at a charge of 0, the study in r²SCAN, with self-interaction taken out, traps its electron, and the hybrid binds it less than that study does, and by under 0.6 eV if at all, on a structure from that study. It isn't known whether the defect can turn negative.", "Counting from the valence-band top, the study from r²SCAN's energies, in the same gap, has (+1/0) at 3.25 eV. That study's energy at a charge of 0 isn't plain r²SCAN's, whose self-interaction tends to spread a carrier. The trapped electron's energy is taken from its orbital, as calculated in the same structure without that carrier. Not all of that study's levels are settled.", "At a charge of +1, it has 1 Zn at 2.44 Å and 4 Ca at 2.57 to 2.65 Å, where O had 1 Zn at 2.03 Å and 4 Ca at 2.30 to 2.46 Å.", "With self-interaction taken out, the study in r²SCAN traps an electron 0.82 eV from the conduction-band bottom, at a charge of 0. Methods can differ by half an eV or more on such a carrier, even on one structure.", "At a charge of −1 the extra electrons spread widely from each of the search's usual starting structures that settled in PBEsol, whose conduction band lies too low. So four distorted starting structures were relaxed again at a k-point where that band lies 0.98 eV higher. The lowest structure that kept those electrons localised was relaxed in r²SCAN at the usual k-point, and kept them there too.", "These further numbers aren't settled. A state at a charge of 0 isn't counted, since a carrier is bound less than in r²SCAN with its self-interaction taken out. If it is counted, then by HSE06's own states, at +1 and 0, (+1/0) lies 0.18 eV inside the conduction band.", "No starting structure put a second electron into the first one's distortion, so a state with two may lie lower than any here, which would deepen its level or add one.", "HSE06 often makes so wide a gap too narrow, by a few tenths of an eV or, in the widest, by over 2 eV, so levels may lie further from one edge or both than is given, and one just inside the true gap may be missed.", "Another form of this crystal is 2 meV per atom lower, so this one may be unstable to a distortion that this supercell can't hold."], "on_the_method": {"known_error": "Twenty donors' levels were 0.13 eV from measured ones on average, but the eight deeper than 0.1 eV were 0.3 off and the worst 1.2."}}, "run_times": {"this_property": ["Our DFT code, r²SCAN single point (12 atoms, 48 k-points): 9 s on 4 vCPUs (AMD EPYC).", "Our DFT code, HSE06 single point with band energies (12 atoms, 48 k-points, bands at 1 k-point): 50 s on 16 vCPUs (AMD EPYC).", "Our DFT code, r²SCAN single point with band energies (12 atoms, 150 k-points, bands at 4 k-points): 14 s on 4 vCPUs (AMD EPYC).", "Our DFT code, r²SCAN DFPT Γ-point phonons, permittivity and Born charges with their ground state (12 atoms, 48 k-points, further k-points of its own for the field's response): 32 s on 16 vCPUs (AMD EPYC).", "pydefect, finite-size charge corrections, 17 runs: 2 to 4 s each on 4 vCPUs (AMD EPYC), summing to 41 s.", "Its runs, timed or not, include those on the perfect crystal, and the semilocal search for the defect's structures."]}}